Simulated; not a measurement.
{"formula": "NdZnPO", "space_group": "R-3m", "property": "dielectric response", "method": {"name": "r²SCAN perturbation theory, at 0 K", "program": "our DFT code", "known_error": "In our tests against measurements, in r²SCAN, electronic permittivities of main-group and closed-shell compounds were typically 4% too high (65 crystals), and static ones under 20 were 4% off (85, mostly measured at room temperature); in oxides with 4f in the core, three electronic ones were within 7% and four static ones under 30 were 1 to 22% off."}, "notes": ["In our tests on crystals that have gaps under 1.5 eV and no Pb or Bi, the electronic permittivity was up to 40% off.", "The indices and the reflectance, at normal incidence, hold well below the gap and above the vibrations, and the polarisability is by Clausius and Mossotti's relation. A single permittivity is a mean over directions, and the single index and the reflectance follow from the mean electronic permittivity. The principal indices are listed lowest first, and the birefringence is their spread.", "Tensors have x along a and y in the plane of a and b, and a Born tensor is that of the atom at its site's listed position, with a row for each direction of the field.", "The listed frequencies are harmonic, at Γ and transverse, with each degenerate set given once. Stability away from Γ wasn't calculated.", "The remaining notes are on the crystal's structure and ground state.", "Nd is calculated as trivalent, with its 4f electrons held in the core, so their moment and levels are left out. Its PAW file is pslibrary's, regenerated with an added f projector that was set by agreement with VASP.", "The gap in r²SCAN is typically 20 to 30% too narrow, by our tests."], "caution": "Some of these results are doubtful; see the notes after them.", "values": {"static_permittivity": 17.9, "electronic_permittivity": 7.84, "ionic_permittivity": 10.1, "refractive_index": 2.8, "principal_refractive_indices": [2.685, 2.857, 2.857], "birefringence": 0.172, "reflectance_below_the_gap": 0.224, "electronic_polarisability_Å3_per_formula_unit": 11.8, "static_permittivity_tensor": [[16.5, 0, 0], [0, 16.5, 0], [0, 0, 20.7]], "electronic_permittivity_tensor": [[8.16, 0, 0], [0, 8.16, 0], [0, 0, 7.21]], "born_charges_e": [{"site": "Nd", "mean": 4.39, "tensor": [[3.94, 0, 0], [0, 3.94, 0], [0, 0, 5.3]]}, {"site": "Zn", "mean": 1.69, "tensor": [[1.91, 0, 0], [0, 1.91, 0], [0, 0, 1.26]]}, {"site": "P", "mean": -2.84, "tensor": [[-2.97, 0, 0], [0, -2.97, 0], [0, 0, -2.58]]}, {"site": "O", "mean": -3.24, "tensor": [[-2.88, 0, 0], [0, -2.88, 0], [0, 0, -3.97]]}], "infrared_active_frequencies_cm-1": [87, 136, 224, 274, 340, 437], "permittivity_that_each_adds": [0.73, 0.38, 3.33, 2.99, 1.86, 0.8], "other_optical_frequencies_cm-1": [77, 111, 132, 182, 284, 319, 397, 426], "highest_polar_longitudinal_frequency_cm-1": 533}, "structure": {"cell": {"a": 3.979, "c": 31.129}, "sites": [["Nd", "6c", 0, 0, 0.1186], ["Zn", "6c", 0, 0, 0.3039], ["P", "6c", 0, 0, 0.3853], ["O", "6c", 0, 0, 0.1949]], "relaxed_in": "r²SCAN", "starting_structure": "a calculated one from the Materials Project"}, "ground_state": {"method": "r²SCAN", "program": "our DFT code", "energy_above_hull_meV_per_atom": 0, "magnetic_order_without_4f_moments": "none"}, "repeats": [{"of": "the dielectric response", "report": ["VASP calculated the response to a field from finite fields, and the vibrations at Γ from displacements in r²SCAN, for the crystal as our DFT code relaxed it.", "Electronic permittivity ε∞, with the ions held: 8.06 in the plane of a and b and 7.19 along c, with a mean of 7.77. Well below the gap and above the vibrations, the mean gives a refractive index of 2.788, and the birefringence is 0.157, with the lower index for a field along c.", "Born charges in e, as means over directions: Nd +4.39 (principal values +3.94, +3.94 and +5.29), Zn +1.69 (principal values +1.26, +1.91 and +1.91), P −2.83, O −3.25 (principal values −3.98, −2.88 and −2.88).", "Static permittivity, with the ions free and the cell held: 16.5 in the plane of a and b and 21.0 along c, with a mean of 18.0. Of the 10.2 that the ions add to the mean, 3.38 comes from the vibration at 223 cm⁻¹ (kinetic energy 65% P, 21% Zn and 11% O), 3.05 from that at 274 cm⁻¹ (73% P and 24% Zn) and 1.86 from that at 337 cm⁻¹ (90% O). The lowest vibration that adds 0.1 or more is at 87 cm⁻¹ (50% Zn, 35% Nd and 13% P), and adds 0.73. The polar vibrations' mean frequency, weighted by what each adds and taken over inverse squares, is 203 cm⁻¹.", "Optical vibrations at Γ, without the longitudinal shift, in cm⁻¹: 77 (×2), 87* (×2), 111 (×2), 132, 135*, 181, 223*, 274* (×2), 285 (×2), 319, 337* (×2), 393 (×2), 424, 436*. Those marked * are infrared-active. The lowest one's kinetic energy is 49% Zn, 30% Nd and 20% P, and the highest one's 81% O and 12% P. With the field that a long polar wave brings, the highest frequency in any direction is 531 cm⁻¹, and that vibration's kinetic energy is 90% O and 10% Nd.", "VASP's response to a field is on a fixed k-mesh, and unlike our DFT code's has no test of its own error. We set its finite fields up to 2.5 times as strong as those from which VASP warns of tunnelling.", "The f projector that our DFT code uses for Nd was set by agreement with VASP, so the two codes aren't wholly independent here."]}], "notes_on_the_results": {"notes": ["The k-mesh may be coarse for the vibrations. It wasn't refined further, since a small error in their forces would change the static permittivity by under 4%.", "Of the 10.1 that the ions add to the mean permittivity, 3.33 comes from the vibration at 224 cm⁻¹ (kinetic energy 65% P, 21% Zn and 11% O), 2.99 from that at 274 cm⁻¹ (73% P and 24% Zn) and 1.86 from that at 340 cm⁻¹ (90% O). The lowest vibration that adds 0.1 or more is at 87 cm⁻¹ (50% Zn, 35% Nd and 13% P), and adds 0.73. The polar vibrations' mean frequency, weighted by what each adds and taken over inverse squares, is 204 cm⁻¹.", "The lowest optical vibration's kinetic energy is 49% Zn, 30% Nd and 20% P, and the highest one's 81% O and 12% P.", "The structure's symmetry forbids piezoelectricity.", "The remaining notes are on the crystal's structure and ground state.", "Learned potentials relaxed some other structures of this formula and put them higher, and DFT didn't calculate them, so one may still be lower."]}, "run_times": {"this_property": ["Our DFT code, r²SCAN DFPT Γ-point phonons, permittivity and Born charges with their ground state (8 atoms, 98 k-points, 768-point k-mesh for the field's response in a reduced basis, 2,592-point k-mesh for the sum of the electric susceptibility): 18 min on 4 vCPUs (Intel Xeon Platinum 8488C)."]}}